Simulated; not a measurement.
{"formula": "Ti6Ni7Al16", "space_group": "Fm-3m", "property": "phonon-limited electrical resistivity", "method": {"name": "Harmonic phonons and their coupling to the electrons by linear response in r²SCAN, without spin–orbit coupling, and then the Boltzmann equation, whose result our own script scales to the converged plasma energy", "program": "dft", "known_error": "In our tests it gave 0.35 to 1.6 times the measured resistivities of 37 compounds, and typically 0.85 times."}, "notes": ["The mesh of phonons stands for a supercell 12 Å wide. The electrons' smearing of 0.4 eV, with which the phonons were calculated, can hide a weak charge-density wave. For the sums over the Fermi surface, the phonons and their coupling were interpolated onto a much denser mesh.", "The wire is a square one along an edge of the cubic cell, whose walls scatter every electron diffusely. Wires in other directions may differ: in our two tests on cubic metals, they gave up to 7% more in NiAl, and about twice as much in ReO₃.", "In our tests on 20 superconductors, λ in r²SCAN was typically 1.5 times the value inferred from experiment."], "caution": "Some of these results are doubtful; see the notes after them.", "values": {"resistivity_300K_microohm_cm": 61, "resistivity_rise_300K_percent_per_K": 0.38, "resistivity_77K_microohm_cm": 9.1, "resistivity_of_8nm_wire_along_best_of_three_axes_300K_microohm_cm": 110, "current_weighted_mean_free_path_300K_nm": 6.5, "drude_lifetime_300K_fs": 14, "electronic_thermal_conductivity_by_wiedemann_franz_300K_W_per_m_K": 12, "plasma_energy_eV": 2.4, "root_mean_square_fermi_speed_1e6_m_per_s": 0.33, "states_of_both_spins_at_fermi_level_per_eV_per_atom": 0.29, "electron_phonon_coupling_lambda": 0.3, "transport_electron_phonon_coupling": 0.29, "phonon_energy_below_which_half_of_the_transport_coupling_lies_meV": 19, "phonon_energy_below_which_half_of_the_resistivity_at_77K_lies_meV": 11}, "structure": {"cell": {"a": 11.734}, "sites": [["Ti", "24e", 0.3173, 0, 0], ["Ni", "4a", 0, 0, 0], ["Ni", "24d", 0, 0.25, 0.25], ["Al", "32f", 0.119, 0.119, 0.119], ["Al", "32f", 0.3372, 0.3372, 0.3372]], "relaxed_in": "r²SCAN", "starting_structure": "a calculated one from the Materials Project"}, "ground_state": {"method": "r²SCAN", "program": "dft", "energy_above_hull_meV_per_atom": 0, "magnetic_order": "none"}, "notes_on_the_results": {"notes": ["The density of states is averaged over much less than 0.1 eV, and a mean over that range differs from it.", "In μΩ cm, the resistivity is 1207 times the transport coupling, λ_tr, over the square of the plasma energy in eV, times 0.94 for how fully 300 K excites the phonons, and times 1.10 for the rest: the current favours the states that scatter least, and the bands change within kT of the Fermi level. The rise with temperature and the value at 77 K are by Ziman's formula, which at 77 K lay 10 to 80% above the full Boltzmann equation in our tests.", "The mean free path isn't scaled to the converged plasma energy, and its convergence with the mesh for the Fermi surface wasn't checked. With an eighth of the points on the mesh for the Fermi surface, the resistivity comes out 4% higher, and the wire's differs by 7%. The density of states on the mesh for the Fermi surface is 5% below the converged one, so λ is probably about as much too low. The figure that is given for the states at the Fermi level is the converged one, and not the mesh's. There were 2 runs, in which the phonons' mesh, the k-points and the Fermi surface's mesh stood for supercells of the following widths. At 12, 35 and 94 Å, the Fermi surface wasn't well resolved, and λ was 0.28. The run at 12, 35 and 141 Å gave this result. The phonons' own mesh wasn't refined. At q = (0.5, 0.5, 0.5) in the reciprocal axes of the cell that is given, where a distortion would double the primitive cell, the phonons are merely interpolated, so an instability there could be missed."]}, "run_times": {"this_property": ["r²SCAN single point (29 atoms, 3×3×3 k-mesh): 7 s on 4 vCPUs (AMD EPYC).", "r²SCAN single point (29 atoms, 6×6×6 k-mesh): 10 s on 16 vCPUs (AMD EPYC).", "r²SCAN relaxation (29 atoms, 5×5×5 k-mesh, 2 steps): 7 s on 16 vCPUs (AMD EPYC).", "r²SCAN DFPT electron–phonon coupling with its ground state, Boltzmann resistivity and Eliashberg equations, 2 runs (29 atoms, 108 k-points, 4-point q-mesh): 2.2 h (2,048-point fine k- and q-mesh) and 4.6 h (6,912-point fine k- and q-mesh) on 60 vCPUs.", "Together these used 409 vCPU-hours."]}}